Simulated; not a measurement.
{"formula": "MgAl", "space_group": "I4_1/a", "property": "relaxed structure and formation energy", "method": {"name": "r²SCAN", "program": "dft", "known_error": "On alloys and other crystals with few anions or none in our tests, it missed measured formation enthalpies by 0.05 eV per atom and volumes by 1.5% on average. Its competing phases and elements may have used any of our builds. Put on one zero, their energies agreed within 0.13 meV per atom in nine of ten, but about one magnetic run in fifty ended in another state."}, "notes": ["A learned potential took the relaxation's first steps, and DFT finished it. No distortion of lower symmetry was looked for, except any that an order of spins or orbitals brings, so the crystal may be unstable against one.", "The hull is built from a list of measured and predicted phases of these elements, in the same method. Most of those were relaxed by a learned potential and then loosely by DFT, which in a few left the potential's cell as it was.", "The states at the Fermi level are averaged over about 0.1 eV.", "The formation energy is relative to hcp Mg and fcc Al."], "structure": {"origin_choice": 2, "cell": {"a": 10.592, "c": 5.725}, "sites": [["Mg", "16f", 0.0724, 0.1147, 0.4037], ["Al", "16f", 0.1069, 0.0486, 0.8893]], "relaxed_in": "r²SCAN", "before_relaxation": {"source": "a guess, made by putting other elements into another crystal's structure, and relaxing or resizing it with learned potentials", "space_group": "I4_1/a", "origin_choice": 2, "cell": {"a": 10.432, "c": 5.835}, "sites": [["Mg", "16f", 0.0754, 0.1119, 0.4053], ["Al", "16f", 0.1067, 0.0494, 0.8878]]}}, "values": {"formation_energy_eV_per_atom": 0.024, "energy_above_hull_meV_per_atom": 40, "cohesive_energy_eV_per_atom": 2.63, "band_gap_eV": 0.0, "states_at_fermi_level_per_eV_per_atom": 0.39, "unenhanced_sommerfeld_coefficient_mJ_per_K2_per_mol_of_atoms": 0.91, "density_g_per_cm3": 2.12, "volume_Å3_per_atom": 20.07, "magnetic_order": "none", "dimensions_of_bonding": 3, "is_polar": false, "nearest_neighbours_Å": {"Al–Al": 2.68, "Mg–Al": 2.85}, "neighbours": {"Mg": "7 Al at 2.85 to 3.34 Å and 6 Mg at 3.08 to 3.48 Å", "Al": "3 Al (2 at 2.68 and 1 at 2.79 Å) and 7 Mg at 2.85 to 3.34 Å"}, "lowest_mixture_of_other_formulas": [{"formula": "Mg3Al2", "space_group": "P4_132", "share_of_atoms": 0.625, "formation_energy_eV_per_atom": -0.018, "structure_is_from": "OQMD"}, {"formula": "MgAl2", "space_group": "P6_3/mmc", "share_of_atoms": 0.375, "formation_energy_eV_per_atom": -0.012, "structure_is_from": "the Materials Project"}], "energy_above_that_mixture_meV_per_atom": 40}, "measured": ["Measured on MgAl (phase not stated): band gap 0 eV (metallic, no gap)."], "notes_on_the_results": {"notes": ["Another structure of this formula, one from the Materials Project in space group P4/mmm, lies 16 meV per atom below the crystal. That structure has a formation energy of 0.008 eV per atom and 18.8 Å³ per atom, and is listed with 2 atoms in its primitive cell. On its own mesh of k-points, that structure's gap is zero in r²SCAN.", "The relaxed crystal is itself among the listed phases, one built by analogy with a form of MgGa.", "No moments survive from a start with parallel spins."]}, "run_times": {"relaxation_and_ground_state": ["The learned potential PET-MAD, first guess at the structure, which DFT may not use (16 atoms): 11 s on 4 vCPUs (AMD EPYC).", "r²SCAN single point, 2 runs (16 atoms): 10 s (96 k-points, light settings) and 11 s (32 k-points, spin-polarised) on 4 vCPUs (Intel Xeon).", "r²SCAN single point, 2 runs (16 atoms): 6 s (96 k-points, spin-polarised, light settings) and 8 s (320 k-points) on 16 vCPUs (Intel Xeon).", "r²SCAN relaxation, 2 runs (16 atoms): 10 s (160 k-points, 6 steps) and 19 s (320 k-points, 5 steps) on 16 vCPUs (Intel Xeon).", "r²SCAN single point with band energies (16 atoms, 160 k-points, bands at 112 k-points): 14 s on 16 vCPUs (Intel Xeon).", "Together these used 17 vCPU-minutes."]}}